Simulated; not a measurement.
{"formula": "CsWBr6", "space_group": "R3m", "property": "band gap and magnetic moments under pressure", "method": {"name": "r²SCAN+U+rVV10 (U = 3 eV on W), from cells of slightly less and more volume with the shape and atoms relaxed, at 0 K", "program": "dft", "known_error": "In our tests of r²SCAN on nine mostly stiff crystals without moments, the gap's dE/d ln V was on average 1.0 eV from the measured one and its dE/dP 7 meV per GPa, though a soft crystal's error per GPa can be many times that, and those tests say nothing of a magnet's slopes."}, "notes": ["The slopes leave out spin–orbit coupling, which can change them.", "The remaining notes are on the crystal's structure and ground state.", "The magnetic orders were compared without spin–orbit coupling, which is strong on W, and can change which is lowest.", "r²SCAN+U+rVV10 can choose the wrong magnetic order, or give one to a crystal that really has none.", "With a U, an order of the d orbitals can distort a crystal far more than it really does."], "caution": "Some of these results are doubtful; see the notes after them.", "values": {"gap_slope_with_pressure_meV_per_GPa": -126, "gap_slope_with_log_volume_eV": 1.39, "least_direct_gap_slope_with_log_volume_eV": 0.53, "log_moment_slope_with_log_volume": -0.05, "hydrostatic_bulk_modulus_GPa": 11.0}, "structure": {"cell": {"a": 7.462, "c": 18.19}, "sites": [["Cs", "3a", 0, 0, 0], ["W", "3a", 0, 0, 0.2493], ["Br", "9b", 0.1587, 0.8413, 0.3286], ["Br", "9b", 0.1742, 0.8258, 0.8375]], "relaxed_in": "r²SCAN+U+rVV10 (U = 3 eV on W)", "starting_structure": "a calculated one, made by putting other elements into a structure from the Materials Project or the Crystallography Open Database and relaxing it with the learned potential PET-OMat"}, "ground_state": {"method": "r²SCAN+U+rVV10", "program": "dft", "energy_above_hull_meV_per_atom": 40, "band_gap_eV": 1.06, "band_gap_with_spin_orbit_eV": 0.94, "magnetic_order": "ferromagnetic"}, "notes_on_the_results": {"notes": ["With 2% less and more volume (steps of 0.02 in ln V), and the shape and atoms relaxed, in the same magnetic order, the pressure changes by +0.24 and −0.20 GPa, which is a bulk modulus of 11.0 GPa. Each 1% of volume changes a by 0.33% and c by 0.34%.", "The r²SCAN+U+rVV10 gap changes by −29 meV when squeezed and by +27 meV when stretched, so dE/d ln V is 1.39 eV and dE/dP is −126.5 meV per GPa.", "The least direct gap changes by −11 meV when squeezed and by +10 meV when stretched, so its dE/d ln V is 0.53 eV and its dE/dP is −48.2 meV per GPa.", "The integral of the spin density's size, which is 0.16 μB per atom, changes by +0.09% when squeezed and by −0.09% when stretched, so d ln m/d ln V is −0.05. The net moment doesn't change.", "A slope of under 1 eV in the volume is within the method's error, so even its sign is unsure.", "The remaining notes are on the crystal's structure and ground state.", "The crystal's structure is within 0.1 Å of space group F-43m.", "The crystal's relaxation began in space group F-43m with 8 atoms in the primitive cell, and didn't keep that symmetry.", "Another structure of this formula, one built by analogy with a form of CsWCl₆, in space group C2/c, lies 37 meV per atom below the crystal.", "The gap in r²SCAN+U+rVV10 may be too narrow, but a U on Mo or W can also open a gap in a crystal that is really a metal."]}, "run_times": {"this_property": ["r²SCAN+U+rVV10 relaxation in a fixed cell, 7 runs (8 atoms, 5×5×5 k-mesh, spin-polarised): from 9 s (1 step) to 30 s (2 steps) on 16 vCPUs (Intel Xeon), summing to 2.2 min.", "r²SCAN+U+rVV10 single point with band energies, 3 runs (8 atoms, 5×5×5 k-mesh, bands at 15 k-points, spin-polarised): 12 to 18 s each on 16 vCPUs (Intel Xeon), summing to 44 s.", "Together these used 46 vCPU-minutes."]}}